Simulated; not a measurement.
{"film": "amorphous In–Ga–Zn oxide (In:Ga:Zn = 1:4:1)", "defect": "one added H", "method": "Plane-wave PAW DFT in VASP 6.6.1, with the potentials In_d, Ga_d_GW, Zn, O and H, at 450 eV, in a periodic amorphous cell of about 72 metal atoms, made self-consistent at the one k-point (¼, ¼, ¼). Each run begins with a rough one in PBEsol, which in a charged cell gives a BRMIX warning, as it starts from neutral atoms. Every run is a single point at a structure that r²SCAN relaxed in our DFT code, in a cell that a learned potential had quenched. A defect's structure is a minimum from a search about one site. It needn't be the lowest there, nor its charge the stable one. The cell has one defect for about 100 O, and a uniform background cancels any charge. Its O are matched to the perfect film's by the least movement, which also names any vacant site, and a distance from the defect is from the nearest of that site and its H. The O K edge is the absorption of X-rays by one O's 1s electron, in the dipole approximation, as the mean of three polarisations. The cell is made self-consistent, without spin, with a whole 1s electron or half of one taken from that O and from the cell, in the meta-GGA r²SCAN or LAK. With that density held, the empty levels are found at four special k-points. A line's energy is its level, plus the cost in total energy of the whole hole in the same functional, plus one constant for each method, which puts crystalline ZnO's highest peak at 537.6 eV, the median of seven published spectra, which span 1.1 eV. Lines are Gaussians, 1 eV wide at half height, and there are no vibrations or excitations of a second electron. Everything is for 528 to 548 eV. The edge is where the cross-section first reaches 0.25 Mb, the mean energy is weighted by it, and a peak is a maximum that stands out by 3% of the highest. An initial-state shift is the depth of r²SCAN's 1s level with no hole, less the mean in the perfect cell. For that, the levels of the half of the atoms that lie furthest from the defect are aligned with the perfect cell's. The O is the hydroxyl's, or at a vacancy the one within 4 Å whose level the vacancy changes most, up or down. It's compared with the O at the same site of the perfect film. A film's spectrum would be the mean over all its O. The initial-state shifts aren't corrected for the charged defect's periodic images or background. In, Ga and Zn count as bonded to O within 2.65, 2.35 and 2.5 Å, and to H within 2.45, 2.2 and 2.25, and H to O within 1.3.", "film's_making": "The film is modelled by 8 cubic, periodic and stoichiometric cells of 174 atoms, with no surface and no hydrogen of their own. A learned potential cooled each from a melt, at 10 K/ps from 1,900 to 700 K, at no pressure. r²SCAN relaxed the cells to zero pressure, though a cube keeps a shear stress of about 1 GPa, and aged them: it put a vacancy (neutral, and +2) or a proton at each O, or a hydride beside each metal atom, relaxed, undid that and relaxed again, and kept any form that was over 0.04 eV lower with no O–O or metal–metal bond. A wider search can still find lower ones. A sputtered or ALD film isn't made so, and its structure may differ.", "known_errors": "At three sites in r²SCAN with a whole hole, a 3×3×3 mesh in place of the four k-points changed the cross-section by 1% on average, and moved the edge and peaks by at most 0.1 eV, though a faint peak can come or go. No larger cell was tried, and no second code has repeated a spectrum.", "lab_check": "Six measured peaks of crystalline β-Ga₂O₃, In₂O₃ and Mg(OH)₂ were compared with our nearest ones. On the scale that we had fixed beforehand, from the highest peaks of ZnO and MgO, r²SCAN's with a whole hole were 1.0 eV off on average, or 30% of the peaks' spacing, which misses our bar of 15%. That matched different peaks of MgO, so after seeing the spectra we set the scale here on ZnO alone. On it the miss is 0.5 eV (15%) with a whole hole in either functional, which is no fresh test. Half a hole does as well on the oxides, but gives no separate first peak in the hydroxide. The heights weren't checked, and we found no measured spectrum of a film like these or of a defect.", "series": "O K edges: added H atoms in amorphous In–Ga–Zn oxide (In:Ga:Zn = 1:4:1)", "cell": {"name": "cell 4, site 159", "atoms_with_no_defect": "In12 Ga48 Zn12 O102", "side_Å": 12.87, "film's_density_g/cm³": 5.53}, "charge": "+1", "hydrogen_is": "a hydroxyl", "atoms_within_4_Å_of_the_defect_or_described_below,_by_their_numbers_in_this_cell,_xyz_in_Å": "H 174: 0.00 0.00 0.00; O 134: -0.54 0.46 0.65; O 87: 1.93 -0.90 0.08; Zn 71: 0.60 -2.29 -0.24; Ga 45: 2.01 0.24 -1.40; O 152: 0.79 1.63 -1.70; Ga 37: -0.98 -0.78 2.20; O 105: -1.01 -2.16 0.84; O 73: -2.21 -0.54 -1.34; In 7: -2.16 1.49 -0.47; In 4: 0.29 2.17 1.81; O 148: 0.33 -1.90 -2.17; Zn 60: 2.18 -0.57 2.13; Ga 28: -2.44 -2.01 -0.24; O 151: 0.63 -1.44 2.81; Ga 52: -1.25 -1.14 -2.83; O 103: -0.98 0.93 3.03; O 162: 2.41 1.37 1.94; O 163: -1.36 3.00 0.89; O 141: 3.24 1.65 -0.84; Ga 43: 1.96 2.99 -1.09; O 121: -0.61 0.32 -3.75; O 97: 2.80 -0.85 -2.59; O 88: -1.94 2.66 -2.17; Ga 49: -0.63 2.07 -3.30", "about_this_form": ["A wider search in r²SCAN has since found a lower form at this site and charge."], "O": "atom 134", "is": "a hydroxyl's O", "neighbours_(and_how_many_O_each_metal_has)": "Ga at 2.03 Å (5 O), In at 2.22 Å (6 O), In at 2.23 Å (5 O); H at 0.963 Å", "from_the_defect_Å": 0.96, "in_the_perfect_film": "Ga at 1.91 Å (5 O), In at 2.13 Å (5 O), In at 2.16 Å (6 O)", "moved_from_there_Å": 0.08, "initial-state_shift_in_r²SCAN_eV": 1.17, "of_which_the_change_from_the_perfect_film_eV": 1.76, "absorption_in_the_perfect_film": {"cross-section_in_Mb_at_every_0.5_eV_from_528_eV": {"r²SCAN, whole hole": "0.00 0.00 0.00 0.00 0.02 0.08 0.16 0.33 0.65 0.93 0.98 0.92 0.84 0.66 0.52 0.49 0.46 0.44 0.43 0.45 0.53 0.56 0.55 0.64 0.71 0.68 0.67 0.62 0.55 0.52 0.52 0.52 0.50 0.45 0.43 0.43 0.43 0.43 0.39 0.36 0.37", "r²SCAN, half a hole": "0.00 0.00 0.00 0.01 0.05 0.11 0.18 0.35 0.64 0.98 1.09 1.04 0.93 0.75 0.63 0.61 0.58 0.53 0.50 0.56 0.60 0.58 0.63 0.75 0.76 0.78 0.80 0.73 0.64 0.63 0.66 0.65 0.58 0.52 0.52 0.52 0.52 0.49 0.43 0.42 0.45", "LAK, whole hole": "0.00 0.00 0.00 0.00 0.03 0.09 0.17 0.35 0.67 0.92 0.92 0.87 0.78 0.60 0.51 0.48 0.45 0.43 0.41 0.43 0.52 0.54 0.52 0.59 0.67 0.65 0.66 0.62 0.56 0.52 0.52 0.52 0.50 0.46 0.43 0.42 0.42 0.42 0.38 0.35 0.36"}, "peaks_in_eV_(and_Mb)": {"r²SCAN, whole hole": "532.8 (0.99), 539.9 (0.71)", "r²SCAN, half a hole": "533.0 (1.09), 540.8 (0.80), 543.2 (0.67)", "LAK, whole hole": "532.7 (0.94), 538.3 (0.54), 540.0 (0.67)"}, "edge_eV": {"r²SCAN, whole hole": 531.32, "r²SCAN, half a hole": 531.25, "LAK, whole hole": 531.26}, "mean_energy_eV": {"r²SCAN, whole hole": 538.76, "r²SCAN, half a hole": 538.87, "LAK, whole hole": 538.77}}, "absorption_with_the_defect": {"cross-section_in_Mb_at_every_0.5_eV_from_528_eV": {"r²SCAN, whole hole": "0.00 0.00 0.00 0.00 0.00 0.00 0.00 0.00 0.00 0.01 0.04 0.14 0.44 1.03 1.53 1.47 1.15 0.92 0.82 0.76 0.60 0.47 0.43 0.43 0.47 0.55 0.57 0.56 0.65 0.68 0.68 0.71 0.65 0.59 0.56 0.53 0.52 0.49 0.48 0.48 0.47", "r²SCAN, half a hole": "0.00 0.00 0.00 0.00 0.00 0.00 0.00 0.00 0.01 0.02 0.07 0.15 0.34 0.68 1.03 1.14 1.09 0.99 1.00 1.01 0.82 0.66 0.56 0.54 0.59 0.61 0.61 0.67 0.73 0.73 0.76 0.77 0.74 0.73 0.70 0.68 0.64 0.59 0.57 0.57 0.57", "LAK, whole hole": "0.00 0.00 0.00 0.00 0.00 0.00 0.00 0.00 0.00 0.01 0.04 0.13 0.41 1.00 1.57 1.53 1.18 0.90 0.78 0.75 0.61 0.45 0.42 0.41 0.43 0.52 0.55 0.52 0.58 0.65 0.65 0.69 0.67 0.60 0.55 0.52 0.51 0.49 0.48 0.48 0.46"}, "peaks_in_eV_(and_Mb)": {"r²SCAN, whole hole": "535.2 (1.58), 543.4 (0.71)", "r²SCAN, half a hole": "535.5 (1.14), 537.3 (1.03), 543.3 (0.77)", "LAK, whole hole": "535.2 (1.63), 543.7 (0.69)"}, "edge_eV": {"r²SCAN, whole hole": 533.74, "r²SCAN, half a hole": 533.81, "LAK, whole hole": 533.78}, "mean_energy_eV": {"r²SCAN, whole hole": 539.84, "r²SCAN, half a hole": 540.36, "LAK, whole hole": 539.82}}, "change_from_the_perfect_film_eV": {"edge": {"r²SCAN, whole hole": 2.42, "r²SCAN, half a hole": 2.56, "LAK, whole hole": 2.52}, "mean energy": {"r²SCAN, whole hole": 1.09, "r²SCAN, half a hole": 1.49, "LAK, whole hole": 1.05}}, "run_times": ["r²SCAN ground state, with core levels and field gradients, in VASP, 2 runs (174 to 175 atoms): 668 to 909 s each on 16 vCPUs (AMD EPYC, Intel Xeon).", "r²SCAN single point with a core hole, and its absorption at that density, in VASP, 2 runs (174 to 175 atoms): 2,629 to 2,772 s each on 16 vCPUs (AMD EPYC, Intel Xeon).", "r²SCAN single point with half a core hole, and its absorption at that density, in VASP, 2 runs (174 to 175 atoms): 2,210 to 2,279 s each on 16 vCPUs (AMD EPYC).", "LAK single point with a core hole, and its absorption at that density, in VASP, 2 runs (174 to 175 atoms): 2,937 to 3,109 s each on 16 vCPUs (AMD EPYC).", "LAK ground state, with core levels and field gradients, in VASP, 2 runs (174 to 175 atoms): 796 to 936 s each on 16 vCPUs (AMD EPYC)."]}